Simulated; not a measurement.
{"formula": "MgFe2O4", "space_group": "Imma", "property": "the gap in a hybrid made for molecules, with unscreened exchange at long range", "method": {"name": "a long-range corrected hybrid, starting from the crystal as relaxed in r²SCAN+U (U = 2.5 eV on Fe)", "program": "dft", "settings": {"hybrid": "LC-wPBE"}, "run_in": "LC-ωPBE", "as_run": ["The DFT code calculated the crystal as relaxed in r²SCAN+U, with no atom moved and in its magnetic order, in LC-ωPBE, which has no exact exchange at short range and 100% at long range, on PBE."], "in_general": "CAM-B3LYP (Yanai et al., 2004) and LC-ωPBE (Vydrov and Scuseria, 2006) lack a crystal's screening. Spin–orbit coupling and zero-point motion are left out. Allowing for those, in our tests CAM-B3LYP's gaps were 1 to 3 eV too wide in semiconductors and main-group oxides, and LC-ωPBE's 4 to 5, reaching 5 and 7 with partly filled d shells. CAM-B3LYP was within about 1 eV in alkali halides and alkaline-earth fluorides. The DFT code gives the levels and the moments. Our own scripts find the band edges, taking levels between the k-mesh's points from a like hybrid of shorter range.", "caveats": ["The real crystal is a cubic spinel that is mostly inverse, with Mg and Fe mixed on the octahedral sites. This is an ordered model of the wholly inverse one, in Imma, whose a and b axes lie at 45° to the cube's."]}, "notes": ["The DFT code calculated the crystal as relaxed in r²SCAN+U, with no atom moved and in its magnetic order, in LC-ωPBE, which has no exact exchange at short range and 100% at long range, on PBE."], "structure": {"cell": {"a": 5.928, "b": 5.93, "c": 8.367}, "sites": [["Mg", "4a", 0, 0, 0], ["Fe", "4c", 0.25, 0.25, 0.25], ["Fe", "4e", 0, 0.25, 0.6194], ["O", "8h", 0, 0.0133, 0.2483], ["O", "8i", 0.2406, 0.25, 0.0117]], "relaxed_in": "r²SCAN+U (U = 2.5 eV on Fe)", "starting_structure": "a guess, made by putting its elements into the structure of NiFe2O4 from the Materials Project"}, "values": {"band_gap_by_LC-ωPBE_in_eV": 8.0}, "notes_on_the_results": {"notes": ["Band gap (LC-ωPBE): 8.00 eV, from the top of the valence bands at Γ in the spin of the positive moments to the bottom of the conduction bands at Γ in the other. The least direct gap within one spin is 8.39 eV, at Γ. r²SCAN+U's own gap is 1.83 eV, and its least direct gap within one spin is 2.28 eV.", "Moments in LC-ωPBE: Fe1 4.00 (3.94 before), Fe2 3.82 (3.78 before) μB, with a net moment of 0.00 μB per formula unit."]}, "run_times": {"this_calculation": ["LC-ωPBE single point (14 atoms, 48 k-points, spin-polarised): 21 min on 16 vCPUs (AMD EPYC).", "The DFT code, double-range-separated hybrid single point with band energies (14 atoms, 48 k-points, bands at 1 k-point, spin-polarised): 19 min on 16 vCPUs (AMD EPYC).", "Together these used 10 vCPU-hours."]}}